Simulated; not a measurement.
{"formula": "CsAlF4", "space_group": "Pnma", "property": "orbital make-up of the electronic states", "method": {"name": "r²SCAN, with Löwdin's projections of the states", "program": "our DFT code", "known_error": "In our tests on 61 crystals, our DFT code and VASP agreed within 0.05 eV on a centre and 1 point on a share nine times in ten, but another choice of orbitals often changes a share by 10 to 60% of itself, and typically moves a centre by 0.1 eV, or by 0.3 for an early metal's d and 0.7 for a metal's p."}, "notes": ["Our DFT code projects the states on free atoms' orbitals, made orthogonal by Löwdin's method, and our own script averages over energy, so counts and shares are approximate.", "A shell's centre is the mean energy of the middle 80% of its filled states, over all its element's atoms, and its marks are the means around their 10% and 90% points. Its count includes its share of the bonds, so a formally empty shell has one too.", "What a shell has below the lowest energy that is counted, as in the 2s bands of N, O and F, is left out, so its count can be short.", "Energies are from the valence-band top, and states are counted down to −12 eV, or −17 for Cs 5p. A shell may have gaps between its marks, so its centre is a mean and needn't be a level. Weight in a distant band can pull a mark far out, and the centre too.", "The shares of the highest filled and the lowest empty state are means over any states that are degenerate with them. Those within 0.3 eV can differ, since a flatter band nearby can outweigh that state.", "The empty d shell of Cs isn't projected on, so the other atoms' shares take in part of that weight.", "These states are calculated without spin–orbit coupling, which would split Cs 5p.", "The remaining notes are on the crystal's structure and ground state.", "A real form can lie above another if it is made at high pressure or temperature. DFT can also misrank two forms, as r²SCAN puts rutile above anatase, and hcp Co above bcc.", "The gap of a halide in r²SCAN is typically 25 to 35% too narrow, by our tests."], "caution": "Some of these results are doubtful; see the notes after them.", "values": {"filled_shells": {"Cs 5p": {"electrons_per_atom": 5.9, "centre_eV": -4.42, "lower_mark_eV": -4.8, "upper_mark_eV": -3.3}, "Al 3p": {"electrons_per_atom": 0.5, "centre_eV": -3.83, "lower_mark_eV": -5.5, "upper_mark_eV": -1.4}, "F 2p": {"electrons_per_atom": 5.7, "centre_eV": -1.95, "lower_mark_eV": -4.7, "upper_mark_eV": -0.2}}, "shares_within_0.3_eV_of_the_valence_band_top_percent": {"F 2p": 97, "the rest": 2}, "shares_within_0.3_eV_of_the_conduction_band_bottom_percent": {"F 2p": 1, "Al 3p": 1, "the rest": 98}, "shares_of_the_highest_filled_state_percent": {"F 2p": 98, "the rest": 2}, "shares_of_the_lowest_empty_state_percent": {"the rest": 100}}, "structure": {"cell": {"a": 10.624, "b": 6.744, "c": 17.593}, "sites": [["Cs", "4c", 0.0733, 0.25, 0.2247], ["Cs", "4c", 0.1916, 0.25, 0.8177], ["Cs", "4c", 0.3795, 0.25, 0.0431], ["Al", "4a", 0, 0, 0], ["Al", "4c", 0.2402, 0.25, 0.4247], ["Al", "4c", 0.3014, 0.25, 0.6266], ["F", "4c", 0.0605, 0.25, 0.007], ["F", "4c", 0.2229, 0.25, 0.5312], ["F", "4c", 0.2887, 0.25, 0.3285], ["F", "4c", 0.4022, 0.25, 0.7071], ["F", "8d", 0.0867, 0.5616, 0.0836], ["F", "8d", 0.1322, 0.5616, 0.9422], ["F", "8d", 0.1316, 0.0568, 0.4148], ["F", "8d", 0.2092, 0.0529, 0.6594]], "relaxed_in": "r²SCAN", "starting_structure": "a measured one from the Crystallography Open Database"}, "ground_state": {"method": "r²SCAN", "program": "our DFT code", "energy_above_hull_meV_per_atom": 6, "magnetic_order": "none"}, "notes_on_the_results": {"notes": ["The highest energy at which Cs 5p holds most of the states is −4.11 eV, with no empty range between that and the next filled states.", "The rest of the states lies in shells that aren't named, such as most elements' outer s, or in no orbital, as between the atoms. At the conduction-band bottom it is so large that the named shells are a poor description. Most metals' empty p shells aren't projected on, so their neighbours' counts and shares take in part of that weight.", "The remaining notes are on the crystal's structure and ground state.", "The crystal lies 6 meV per atom above another structure of this formula, a measured one (COD 7221224) in space group P-62m."]}, "run_times": {"this_property": ["Our DFT code, r²SCAN single point with density of states (72 atoms, 36 k-points, 216-point k-mesh for the density of states): 11 min on 16 vCPUs (Intel Xeon)."]}}